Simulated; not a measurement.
{"material": "amorphous Al₆₀Ti₄₀ oxide", "family": "amorphous high-κ oxides", "design": {"base": "Al", "second": "Ti", "second_percent": 40, "third": null, "third_percent": 0, "fourth": null, "fourth_percent": 0, "nitrogen": 0}, "nominal_atomic_percent": {"Al": 22.22, "O": 62.96, "Ti": 14.81}, "method": "One cell of this glass, which learned potentials quenched from the melt and DFT then relaxed. One cell's values scatter about the glass's. Springs kept the hot anions from pairing. So fast a quench leaves more disorder than a real glass has, and the composition may really crystallise or unmix. VASP then calculated the cells in r²SCAN+rVV10 at one k-point, without spin. A learned potential proposes how the ions follow a strain or a field, and directions in which it slides are pinned. That can leave one cell's modulus a fifth too high. The moduli are Voigt's averages, an upper bound. Neighbours are counted within 1.32 times the cation's usual distance to its three nearest anions, and their means are over the cations. The mean bond length averages each kind of bond's median. The formation energy is from the elements' crystals and molecules, with no correction. The electrons' responses are plain r²SCAN's. The spectrum is of independent electrons on a finer mesh, with the empty bands raised by HSE06's shift. Tauc's line is fitted where α is 30,000 to 200,000 per cm, and no gap is given where it ends well below the cells' lowest transitions. The index is at 633 nm, from ε∞ in a finite field, with that spectrum's dispersion.", "check_against_measurements": {"summary": "Against measurements on dense films and bulk glasses of oxides and oxynitrides, this method's mean error, and its root-mean-square error in a change, were: density 1% low and 5% (45 cases); Young's modulus 18% low and 21% (29 cases); index 1% high and 3% (34 cases); dielectric constant κ 3% low and 37% (76 cases); Tauc gap 13% low and 23% (31 cases, and 1 with no value). Over amorphous materials of all sorts, they were 1% high and 2% for 50 bond lengths, and 1% high and 13% for 53 coordination numbers. No formation energy or thermal conductivity was compared.", "properties": {"density": {"bar": "met", "least_change_taken_as_resolved": "12%"}, "Young's modulus": {"bar": "missed, with an error in a change of 21% (23% among films), against a bar of 11% and 64% for predicting no change", "least_change_taken_as_resolved": "26%"}, "refractive index": {"bar": "missed, with an error in a change of 4.1% among films, against a bar of 3.5% and 19% for predicting no change", "least_change_taken_as_resolved": "7%"}, "dielectric constant κ": {"bar": "missed, with an error in a change of 37% (45% among films), against a bar of 15% and 90% for predicting no change", "least_change_taken_as_resolved": "57%"}, "Tauc gap": {"bar": "missed, with an error in a change of 23%, against a bar of 9% and 39% for predicting no change", "least_change_taken_as_resolved": "26%"}, "mean bond length": {"bar": "missed, with an error in a change of 2.7% among films, against a bar of 2% and 22% for predicting no change", "least_change_taken_as_resolved": "4%"}, "mean coordination number": {"bar": "missed, with an error in a change of 13% (15% among films), against a bar of 10% and 69% for predicting no change", "least_change_taken_as_resolved": "17%"}}}, "atoms_in_the_cell": {"Al": 22, "O": 63, "Ti": 15}, "density_g_per_cm3": 3.489, "youngs_modulus_gpa": 135.235, "mean_coordination": 4.892, "mean_bond_length_angstrom": 1.859, "formation_energy_ev_per_atom": -3.242, "static_dielectric_constant": 15.415, "refractive_index": 1.988, "tauc_gap_ev": 4.358, "bulk_modulus_gpa": 118.992, "shear_modulus_gpa": 51.593, "electronic_dielectric_constant": 3.798, "hse06_gap_between_levels_at_gamma_ev": 4.26, "failures": [], "structure_from_the_learned_potential": {"cubic_cell_side_angstrom": 10.334, "positions_angstrom": {"Al": [[2.188, 8.568, 9.136], [8.78, 0.708, 2.108], [6.187, 5.871, 6.672], [10.135, 7.898, 7.189], [3.422, 1.918, 3.121], [5.643, 3.843, 4.289], [4.964, 8.642, 0.012], [9.872, 9.814, 9.565], [0.344, 3.366, 3.203], [4.641, 4.185, 1.429], [8.689, 8.608, 4.347], [3.789, 9.293, 2.601], [1.437, 1.098, 1.522], [1.268, 8.35, 4.569], [3.614, 6.817, 5.53], [2.966, 6.841, 2.259], [7.541, 7.766, 8.64], [5.627, 9.136, 6.526], [4.589, 1.623, 5.647], [3.947, 0.704, 8.434], [6.379, 0.129, 3.653], [7.671, 3.294, 2.36]], "O": [[1.26, 8.89, 7.659], [6.224, 7.531, 9.842], [2.638, 5.401, 6.008], [7.102, 4.212, 7.308], [2.242, 8.392, 3.066], [5.574, 10.1, 0.792], [4.728, 0.911, 3.952], [2.815, 8.43, 5.603], [9.878, 0.813, 8.352], [8.766, 1.512, 5.743], [4.431, 0.136, 6.771], [6.121, 2.533, 5.425], [9.311, 4.461, 6.244], [3.889, 8.068, 1.271], [0.483, 4.869, 10.237], [0.988, 3.777, 4.824], [6.771, 9.181, 7.826], [3.085, 4.048, 9.385], [5.354, 8.912, 3.413], [5.56, 4.616, 10.283], [9.324, 7.598, 1.175], [5.181, 7.486, 6.135], [0.56, 7.062, 5.653], [3.302, 5.271, 1.468], [0.904, 10.003, 5.185], [1.371, 3.532, 7.313], [2.238, 0.971, 7.99], [4.273, 2.468, 1.555], [7.855, 3.725, 4.134], [1.051, 9.254, 10.316], [10.283, 6.128, 7.792], [5.815, 5.407, 5.012], [8.14, 4.819, 1.414], [8.231, 6.053, 9.582], [10.161, 8.139, 3.546], [8.71, 0.393, 0.259], [4.872, 5.432, 7.764], [0.149, 0.026, 2.072], [5.955, 4.016, 2.574], [1.392, 6.818, 1.325], [2.965, 0.4, 2.101], [6.933, 1.465, 2.42], [4.098, 2.853, 7.001], [7.194, 2.566, 0.272], [4.904, 1.831, 9.344], [3.895, 6.604, 3.779], [6.159, 6.613, 1.996], [3.891, 3.36, 4.253], [9.357, 3.31, 8.766], [7.487, 7.381, 4.341], [8.091, 9.89, 3.305], [7.338, 1.397, 7.955], [6.689, 10.121, 5.461], [3.803, 9.378, 9.157], [0.074, 4.999, 2.674], [9.075, 8.95, 6.091], [2.548, 6.878, 9.195], [1.171, 1.883, 10.297], [7.647, 6.647, 7.263], [9.323, 2.429, 2.426], [1.729, 2.437, 2.659], [9.171, 8.492, 8.667], [2.702, 1.5, 5.387]], "Ti": [[0.655, 5.296, 6.221], [7.917, 3.136, 5.803], [4.643, 3.873, 8.517], [2.172, 10.112, 6.33], [5.892, 7.04, 3.716], [2.538, 3.373, 5.788], [0.873, 2.196, 8.583], [8.317, 1.883, 9.333], [9.821, 5.715, 1.185], [8.694, 5.02, 8.026], [0.431, 8.428, 1.782], [5.678, 1.528, 0.742], [6.814, 5.853, 0.48], [8.098, 0.143, 6.72], [2.181, 5.459, 10.184]]}}, "structure_relaxed_by_dft": {"cubic_cell_side_angstrom": 10.336, "positions_angstrom": {"Al": [[2.194, 8.564, 9.142], [8.779, 0.698, 2.117], [6.187, 5.863, 6.664], [10.14, 7.908, 7.191], [3.431, 1.921, 3.102], [5.643, 3.841, 4.276], [4.971, 8.645, 0.016], [9.873, 9.813, 9.577], [0.339, 3.36, 3.205], [4.651, 4.186, 1.412], [8.686, 8.612, 4.359], [3.792, 9.298, 2.609], [1.433, 1.089, 1.532], [1.271, 8.37, 4.562], [3.607, 6.825, 5.53], [2.975, 6.842, 2.252], [7.544, 7.753, 8.643], [5.617, 9.138, 6.527], [4.586, 1.634, 5.644], [3.946, 0.709, 8.442], [6.371, 0.132, 3.66], [7.67, 3.288, 2.331]], "O": [[1.267, 8.892, 7.663], [6.232, 7.536, 9.851], [2.626, 5.413, 6.009], [7.094, 4.208, 7.291], [2.241, 8.4, 3.06], [5.589, 10.1, 0.789], [4.706, 0.895, 3.955], [2.822, 8.451, 5.593], [9.891, 0.813, 8.37], [8.742, 1.52, 5.778], [4.427, 0.143, 6.78], [6.124, 2.529, 5.407], [9.312, 4.473, 6.245], [3.897, 8.073, 1.274], [0.483, 4.876, 10.209], [0.979, 3.793, 4.822], [6.77, 9.165, 7.819], [3.095, 4.038, 9.392], [5.363, 8.914, 3.405], [5.576, 4.623, 10.28], [9.322, 7.583, 1.18], [5.178, 7.486, 6.132], [0.571, 7.085, 5.649], [3.313, 5.272, 1.462], [0.909, 10.023, 5.183], [1.366, 3.53, 7.306], [2.24, 0.985, 8.007], [4.274, 2.473, 1.545], [7.868, 3.739, 4.109], [1.047, 9.237, 10.32], [10.283, 6.145, 7.779], [5.813, 5.403, 5.006], [8.151, 4.811, 1.396], [8.231, 6.061, 9.567], [10.158, 8.148, 3.554], [8.713, 0.386, 0.272], [4.871, 5.441, 7.766], [0.148, 0.013, 2.079], [5.958, 4.013, 2.564], [1.4, 6.808, 1.324], [2.97, 0.398, 2.08], [6.924, 1.464, 2.43], [4.102, 2.861, 7.0], [7.214, 2.576, 0.297], [4.914, 1.834, 9.347], [3.892, 6.612, 3.78], [6.161, 6.605, 2.004], [3.895, 3.337, 4.259], [9.347, 3.309, 8.751], [7.488, 7.38, 4.364], [8.087, 9.892, 3.317], [7.33, 1.359, 8.008], [6.679, 10.126, 5.468], [3.803, 9.383, 9.167], [0.083, 4.99, 2.662], [9.075, 8.957, 6.098], [2.552, 6.873, 9.189], [1.151, 1.882, 10.315], [7.645, 6.64, 7.257], [9.324, 2.418, 2.422], [1.725, 2.425, 2.672], [9.17, 8.496, 8.669], [2.691, 1.506, 5.407]], "Ti": [[0.67, 5.32, 6.212], [7.922, 3.158, 5.777], [4.65, 3.874, 8.51], [2.171, 10.119, 6.338], [5.897, 7.046, 3.723], [2.518, 3.358, 5.795], [0.87, 2.202, 8.598], [8.328, 1.883, 9.357], [9.834, 5.71, 1.173], [8.692, 5.021, 8.009], [0.434, 8.416, 1.788], [5.685, 1.526, 0.736], [6.828, 5.862, 0.485], [8.079, 0.135, 6.744], [2.187, 5.456, 10.185]]}}, "run_times": ["melt and quench on the learned potential PET-MAD-S 1.6 (with VASP's single points, to correct its pressure), 5 runs (97 to 100 atoms): 3,402 to 8,258 s each on 4 vCPUs (Intel Xeon).", "r²SCAN+rVV10 relaxation in VASP, 6 runs (97 to 100 atoms): 310 to 2,260 s each on 16 vCPUs (AMD EPYC, Intel Xeon).", "r²SCAN response to a field in VASP, 4 runs (97 to 100 atoms): 767 to 1,283 s each on 16 vCPUs (AMD EPYC, Intel Xeon).", "r²SCAN+rVV10 force constants in VASP, 4 runs (97 to 100 atoms): 513 to 763 s each on 16 vCPUs (AMD EPYC, Intel Xeon).", "r²SCAN+rVV10 elastic constants in VASP, 6 runs (97 to 100 atoms): 573 to 1,900 s each on 16 vCPUs (AMD EPYC).", "HSE06 levels in VASP, 4 runs (97 to 100 atoms): 91 to 182 s each on 16 vCPUs (AMD EPYC, Intel Xeon).", "r²SCAN optical spectrum in VASP, 4 runs (97 to 100 atoms): 309 to 646 s each on 16 vCPUs (AMD EPYC, Intel Xeon).", "melt and quench on the learned potential PET-MAD-S 1.6 (97 atoms): 8,110 s on 4 vCPUs (AMD EPYC)."]}